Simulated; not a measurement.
{"formula": "MoCr3Rh4", "space_group": "I4/mmm", "property": "plasma frequency and Fermi velocity", "method": {"name": "r²SCAN", "program": "The DFT code and BoltzTraP2 26.3.1", "known_error": "In our tests on 28 metals, its plasma frequencies missed the measured ones by 13% in the median and were mostly too high, most of all in the magnets Fe and FeSn, at 1.7 and 2.6 times the measured."}, "notes": ["BoltzTraP2 interpolated the bands from 1530 irreducible k-points. The sums over the Fermi surface are at 300 K, without spin–orbit coupling. The plasma frequency is Drude's, unscreened. All electrons are taken to have one mean free path λ, which isn't calculated. Correlations that make electrons heavier are left out.", "These are the figures of the magnetic order that is given, and can change much with that order.", "The remaining notes are on the crystal's structure and ground state.", "r²SCAN puts the magnetic metals Cr, Fe and Co too low in energy beside many of their compounds, so one that has been made can seem unstable, most of all where that element is among its competing phases.", "r²SCAN can give a metal moments that are too large, or that the real one lacks, and can choose the wrong order.", "r²SCAN's large moments on Cr made several metals' volumes over 5% too large in our tests."], "values": {"plasma_frequency_eV": 4.32, "rms_fermi_velocity_1e5_m_per_s": 3.41, "resistivity_times_mean_free_path_1e-16_ohm_m2": 10.2, "lowest_plasma_frequency_eV": 3.64, "highest_plasma_frequency_eV": 4.63, "resistivity_times_mean_free_path_along_best_axis_1e-16_ohm_m2": 8.81, "resistivity_times_mean_free_path_along_worst_axis_1e-16_ohm_m2": 14.9}, "structure": {"cell": {"a": 3.858, "c": 14.869}, "sites": [["Mo", "2a", 0, 0, 0], ["Cr", "2b", 0, 0, 0.5], ["Cr", "4e", 0, 0, 0.25], ["Rh", "8g", 0, 0.5, 0.1241]], "relaxed_in": "r²SCAN", "starting_structure": "a calculated one from the Alexandria database"}, "ground_state": {"method": "r²SCAN", "program": "dft", "energy_above_hull_meV_per_atom": 40, "magnetic_order": "antiferromagnetic"}, "notes_on_the_results": {"notes": ["The plasma frequency is 4.63 eV in the ab plane and 3.64 along c, with a root mean square of 4.32. On their own k-mesh, these sums have 0.85 states per eV and atom at the Fermi level.", "The resistivity times λ is 8.81 × 10⁻¹⁶ Ω m² in the ab plane and 14.9 along c, with a harmonic mean of 10.2."]}, "run_times": {"this_property": ["r²SCAN single point with band energies, 14 runs (16 atoms, 392 k-points, spin-polarised): from 30 s (bands at 45 k-points) to 3.5 min (bands at 320 k-points) on 16 vCPUs, summing to 17 min.", "BoltzTraP2, band interpolation and Boltzmann transport, 5 runs (16 atoms, 36 bands): from 5 s (45 irreducible k-points) to 38 s (1,530 irreducible k-points) on 4 vCPUs (AMD EPYC), summing to 75 s.", "Together these used 4.6 vCPU-hours."]}}